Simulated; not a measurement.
{"material": "amorphous Ga₀.₉Hf₀.₁O₁.₅₅ on Ge₇Sn", "family": "amorphous insulators on silicon, germanium and other cubic channels", "design": {"channel": "Ge7Sn", "host": "Ga", "guest": "Hf", "share": 0.1, "nitrogen": 0}, "what": "one periodic stack of amorphous Ga₀.₉Hf₀.₁O₁.₅₅ and Ge₇Sn(001), with two interfaces", "formula": "Ga54Hf6Sn12Ge76O109", "method": "A stack is periodic, with two abrupt interfaces on Ge₇Sn(001), and has no native oxide, interlayer, hydrogen or fixed charge. The insulator has just enough extra anions to take the electrons of the faces' cut bonds. The channel is an unstrained, ordered cell of eight atoms, and not a random alloy. The insulator was melted and quenched between the faces by the learned potential PET-MAD, with every mass set to 25 u, under restraints that keep the channel whole, its back bonds free of anions, the anions apart and the film unpolarised. Then r²SCAN relaxed it for up to about eight steps at one k-point, with the channel's inner planes held, and lined up the two sides by the potentials at their atoms. The insulator's edges are medians over 6 cells of the glass alone, which PET-MAD quenched and r²SCAN relaxed. They are from PBE0 with 1/ε∞ of exact exchange, in one snapshot of PET-MAD's zero-point and 300 K vibrations. The channel's edges are HSE06's at r²SCAN's lattice, with the valence edge raised as spin–orbit coupling raises r²SCAN's. The code is our DFT code, but for the channel's lattice and spin–orbit shift and the glass's ε∞, which are VASP's.", "check_against_measurements": {"summary": "This method failed its check, against internal photoemission from one group on 12 channels and photoemission from seven groups on silicon. Between channels, a change in the insulator's conduction edge over the channel's valence edge was 0.68 eV off (root mean square), where 0.5 was allowed and predicting no change gives 0.70. A change of insulator was 0.69 eV off for electrons, against 0.64, and 0.87 for holes, against 0.92. Without silica, both were about twice as far off as predicting no change. Against internal photoemission, the conduction edges of insulators other than silica lay 0.5 eV too low on silicon, on average, and 0.5 eV too high on germanium. Barriers for holes were 0.7 eV too high on average, and Al₂O₃'s and HfO₂'s on silicon 0.9 to 2.3 eV too high. Nine of the alloy channels weren't compared, SiGe among them. The channel's gap, which the barrier for electrons subtracts, is unchecked, as are the density, the permittivity and the bonds.", "properties": {}}, "caveats": ["The potential feels no long-range field, and it sets where the ions near the interface end up, and so the interface's dipole. Melting eight pairs again in r²SCAN moved their mean barriers by up to 0.7 eV, and the standard errors leave that out.", "A stack has a gap if r²SCAN gives it over 0.3 eV at its one k-point. The others are averaged in, and the mean is unsound if they are the majority.", "By our own rule, a cell is partly crystallised if its cations' strongest Bragg peak is over half a perfect crystal's. Glassy ones have 0.15 to 0.4 of it, and some lie between.", "The hybrid's gaps of these glasses can miss those of real films by about 2 eV either way. Silica's is 9.9 eV against a measured 8.9 (Afanas'ev and Stesmans, 2000)."], "caution": "Some of these results are doubtful; see the notes after them.", "this_stack": {"electron_barrier_ev": 0.52, "hole_barrier_ev": 4.332, "r2scan_gap_at_one_k_point_ev": 0.438}, "mean_of_all_stacks": {"electron_barrier_ev": 0.697, "hole_barrier_ev": 4.155, "percent_with_a_gap": 60.0}, "partly_crystallised": false, "strongest_bragg_peak_of_the_cations": 0.166, "mean_atom_of_the_channel_faces": {"bonds_to_insulator_anions": 2.188, "bonds_to_insulator_cations": 0.062, "bonds_along_the_face": 0.0, "share_with_under_four_bonds": 0.0}, "largest_force_left_ev_angstrom": 0.154, "quench_ps": 15.0, "structure_from_learned_potential": {"lattice_angstrom": [[11.592, 0.0, 0.0], [0.0, 11.592, 0.0], [0.0, 0.0, 32.245]], "sites_fractional": [["Ge", 0.0278, 0.9846, 0.4515], ["Ge", 0.1968, 0.2314, 0.4615], ["Ge", 0.0127, 0.5458, 0.4368], ["Ge", 0.2184, 0.7383, 0.4528], ["Ge", 0.5096, 0.0255, 0.4461], ["Ge", 0.7295, 0.2386, 0.4509], ["Ge", 0.5399, 0.5065, 0.449], ["Ge", 0.6371, 0.7574, 0.4651], ["Ge", 0.1202, 0.3794, 0.4073], ["Sn", 0.3553, 0.1488, 0.4089], ["Ge", 0.1314, 0.8697, 0.4005], ["Sn", 0.3745, 0.6193, 0.4108], ["Ge", 0.634, 0.3721, 0.4019], ["Sn", 0.8794, 0.1136, 0.4107], ["Ge", 0.6112, 0.878, 0.4035], ["Sn", 0.8462, 0.674, 0.4074], ["Ge", 0.0008, 0.2515, 0.3618], ["Ge", 0.2521, 0.0009, 0.3598], ["Ge", 0.0038, 0.7542, 0.3569], ["Ge", 0.2489, 0.4929, 0.361], ["Ge", 0.5016, 0.2547, 0.3598], ["Ge", 0.7486, 0.9958, 0.3608], ["Ge", 0.4944, 0.7492, 0.3598], ["Ge", 0.7574, 0.5054, 0.3605], ["Ge", 0.125, 0.125, 0.316], ["Ge", 0.375, 0.375, 0.316], ["Ge", 0.125, 0.625, 0.316], ["Ge", 0.375, 0.875, 0.316], ["Ge", 0.625, 0.125, 0.316], ["Ge", 0.875, 0.375, 0.316], ["Ge", 0.625, 0.625, 0.316], ["Ge", 0.875, 0.875, 0.316], ["Ge", 0.0041, 0.9959, 0.2726], ["Ge", 0.2459, 0.2541, 0.2726], ["Ge", 0.0041, 0.4959, 0.2726], ["Ge", 0.2459, 0.7541, 0.2726], ["Ge", 0.5041, 0.9959, 0.2726], ["Ge", 0.7459, 0.2541, 0.2726], ["Ge", 0.5041, 0.4959, 0.2726], ["Ge", 0.7459, 0.7541, 0.2726], ["Ge", 0.125, 0.375, 0.2262], ["Sn", 0.375, 0.125, 0.2262], ["Ge", 0.125, 0.875, 0.2262], ["Sn", 0.375, 0.625, 0.2262], ["Ge", 0.625, 0.375, 0.2262], ["Sn", 0.875, 0.125, 0.2262], ["Ge", 0.625, 0.875, 0.2262], ["Sn", 0.875, 0.625, 0.2262], ["Ge", 0.0041, 0.2541, 0.1797], ["Ge", 0.2459, 0.9959, 0.1797], ["Ge", 0.0041, 0.7541, 0.1797], ["Ge", 0.2459, 0.4959, 0.1797], ["Ge", 0.5041, 0.2541, 0.1797], ["Ge", 0.7459, 0.9959, 0.1797], ["Ge", 0.5041, 0.7541, 0.1797], ["Ge", 0.7459, 0.4959, 0.1797], ["Ge", 0.125, 0.125, 0.1363], ["Ge", 0.375, 0.375, 0.1363], ["Ge", 0.125, 0.625, 0.1363], ["Ge", 0.375, 0.875, 0.1363], ["Ge", 0.625, 0.125, 0.1363], ["Ge", 0.875, 0.375, 0.1363], ["Ge", 0.625, 0.625, 0.1363], ["Ge", 0.875, 0.875, 0.1363], ["Ge", 0.0054, 0.9994, 0.0888], ["Ge", 0.2538, 0.2489, 0.0903], ["Ge", 0.0054, 0.4972, 0.0894], ["Ge", 0.2478, 0.753, 0.0915], ["Ge", 0.511, 0.9955, 0.0877], ["Ge", 0.7474, 0.2487, 0.0912], ["Ge", 0.5052, 0.4931, 0.0913], ["Ge", 0.7472, 0.7533, 0.0898], ["Ge", 0.1371, 0.3774, 0.0443], ["Sn", 0.402, 0.1409, 0.0375], ["Ge", 0.1311, 0.8741, 0.0429], ["Sn", 0.3951, 0.6378, 0.0442], ["Ge", 0.6285, 0.3691, 0.044], ["Sn", 0.8771, 0.1353, 0.0394], ["Ge", 0.6342, 0.8699, 0.0366], ["Sn", 0.889, 0.6422, 0.0404], ["Ge", 0.0067, 0.2784, 0.9933], ["Ge", 0.283, 0.9772, 0.9979], ["Ge", 0.9997, 0.7775, 0.9794], ["Ge", 0.2482, 0.522, 0.0], ["Ge", 0.5768, 0.2787, 0.9735], ["Ge", 0.7813, 0.9793, 0.9879], ["Ge", 0.4825, 0.7745, 0.9857], ["Ge", 0.7227, 0.5252, 0.9999], ["Ga", 0.6868, 0.3388, 0.5591], ["O", 0.1029, 0.0646, 0.8852], ["Ga", 0.5982, 0.3576, 0.8768], ["O", 0.135, 0.5646, 0.8073], ["Ga", 0.9034, 0.7981, 0.8199], ["O", 0.5722, 0.2208, 0.5562], ["O", 0.2885, 0.9668, 0.6519], ["O", 0.5789, 0.1783, 0.8799], ["Ga", 0.0038, 0.7448, 0.6058], ["O", 0.7338, 0.0328, 0.5492], ["O", 0.295, 0.3875, 0.7662], ["O", 0.5049, 0.7109, 0.9356], ["O", 0.1325, 0.575, 0.8966], ["O", 0.7617, 0.2908, 0.5011], ["O", 0.9379, 0.4706, 0.697], ["O", 0.3604, 0.6101, 0.8002], ["O", 0.9252, 0.48, 0.88], ["O", 0.1997, 0.369, 0.6824], ["O", 0.7527, 0.3174, 0.8713], ["O", 0.8979, 0.5761, 0.7698], ["Ga", 0.5573, 0.5578, 0.9362], ["Ga", 0.5595, 0.8751, 0.7042], ["Ga", 0.2644, 0.3775, 0.626], ["O", 0.7096, 0.5788, 0.7056], ["Ga", 0.1919, 0.6981, 0.9279], ["O", 0.5094, 0.4726, 0.5017], ["O", 0.7221, 0.2571, 0.9576], ["Ga", 0.2794, 0.1291, 0.6486], ["O", 0.9631, 0.9033, 0.5766], ["O", 0.7586, 0.5548, 0.6317], ["O", 0.6147, 0.3751, 0.6106], ["O", 0.1131, 0.6327, 0.4682], ["O", 0.59, 0.5336, 0.877], ["Ga", 0.3451, 0.0494, 0.8195], ["O", 0.0647, 0.8628, 0.6443], ["O", 0.723, 0.2151, 0.7124], ["O", 0.1551, 0.3392, 0.9006], ["O", 0.0245, 0.1536, 0.5773], ["O", 0.9183, 0.663, 0.8454], ["Ga", 0.5658, 0.7584, 0.6078], ["Ga", 0.4062, 0.8416, 0.5226], ["Ga", 0.0715, 0.2633, 0.6814], ["O", 0.4096, 0.9953, 0.8767], ["O", 0.7518, 0.4026, 0.7658], ["Hf", 0.7268, 0.067, 0.6887], ["Ga", 0.1772, 0.1607, 0.5561], ["O", 0.2573, 0.8329, 0.4993], ["O", 0.0125, 0.8995, 0.4967], ["O", 0.9857, 0.2515, 0.7289], ["O", 0.8599, 0.0575, 0.6384], ["O", 0.4709, 0.253, 0.7561], ["Ga", 0.4737, 0.7084, 0.7798], ["Hf", 0.0218, 0.0207, 0.62], ["O", 0.7033, 0.8332, 0.5985], ["Ga", 0.3129, 0.3818, 0.9109], ["Ga", 0.4313, 0.099, 0.7396], ["Hf", 0.8049, 0.8611, 0.5531], ["Hf", 0.6105, 0.4903, 0.6591], ["O", 0.2385, 0.2442, 0.5136], ["O", 0.2846, 0.7286, 0.6487], ["Ga", 0.4928, 0.6001, 0.5335], ["O", 0.7419, 0.7757, 0.8805], ["O", 0.903, 0.7348, 0.7037], ["Ga", 0.5981, 0.0896, 0.5261], ["O", 0.4551, 0.8607, 0.5759], ["O", 0.4635, 0.7646, 0.7268], ["Ga", 0.451, 0.1157, 0.9121], ["O", 0.4937, 0.0462, 0.7948], ["O", 0.3312, 0.2226, 0.9168], ["O", 0.9493, 0.377, 0.8033], ["O", 0.0049, 0.3817, 0.542], ["O", 0.9735, 0.4041, 0.9637], ["O", 0.7279, 0.5355, 0.9421], ["O", 0.9268, 0.6906, 0.94], ["Ga", 0.4217, 0.9554, 0.6207], ["O", 0.9258, 0.9129, 0.8569], ["Ga", 0.2425, 0.5398, 0.7602], ["O", 0.6202, 0.1274, 0.4686], ["O", 0.7596, 0.8009, 0.7887], ["O", 0.5115, 0.1409, 0.9639], ["Ga", 0.3708, 0.8454, 0.8626], ["Ga", 0.1242, 0.8794, 0.5378], ["O", 0.9044, 0.1551, 0.8101], ["O", 0.8127, 0.2617, 0.5836], ["Ga", 0.6081, 0.1017, 0.8281], ["O", 0.9258, 0.9233, 0.9631], ["O", 0.3569, 0.5419, 0.7134], ["Hf", 0.8281, 0.6242, 0.9005], ["O", 0.6579, 0.6096, 0.4529], ["O", 0.5918, 0.6009, 0.7892], ["O", 0.0454, 0.1737, 0.954], ["O", 0.9912, 0.6183, 0.6399], ["Ga", 0.9781, 0.5248, 0.8252], ["O", 0.6088, 0.6419, 0.5691], ["O", 0.5265, 0.3776, 0.9295], ["O", 0.3555, 0.1884, 0.6936], ["O", 0.3745, 0.878, 0.9691], ["Ga", 0.5231, 0.2354, 0.6165], ["O", 0.1268, 0.5848, 0.7209], ["Ga", 0.0634, 0.9925, 0.9377], ["Ga", 0.7498, 0.1859, 0.9097], ["Ga", 0.986, 0.0614, 0.8465], ["O", 0.3591, 0.6526, 0.5547], ["O", 0.5117, 0.6275, 0.6456], ["Ga", 0.4858, 0.5286, 0.8334], ["O", 0.1148, 0.1186, 0.6628], ["O", 0.4169, 0.3623, 0.6424], ["O", 0.8805, 0.7006, 0.5672], ["O", 0.3217, 0.4842, 0.9529], ["O", 0.5016, 0.7354, 0.495], ["O", 0.715, 0.9972, 0.938], ["Ga", 0.8545, 0.6007, 0.6762], ["Ga", 0.7299, 0.5643, 0.7623], ["O", 0.2145, 0.0362, 0.9525], ["O", 0.5585, 0.3935, 0.7071], ["O", 0.1348, 0.7434, 0.5715], ["O", 0.5097, 0.8535, 0.6508], ["Ga", 0.7628, 0.1182, 0.5976], ["O", 0.201, 0.519, 0.6185], ["Ga", 0.9687, 0.3025, 0.5877], ["O", 0.6853, 0.21, 0.7974], ["O", 0.4885, 0.9833, 0.5019], ["Ga", 0.9135, 0.3998, 0.7472], ["O", 0.6842, 0.974, 0.8472], ["O", 0.2934, 0.0479, 0.7591], ["O", 0.1606, 0.6388, 0.9792], ["Ga", 0.0828, 0.5047, 0.6662], ["O", 0.0688, 0.0289, 0.79], ["O", 0.6429, 0.128, 0.6344], ["Ga", 0.6565, 0.8223, 0.8344], ["Ga", 0.0444, 0.4455, 0.9159], ["O", 0.9107, 0.4519, 0.4602], ["Ga", 0.8412, 0.8548, 0.7374], ["Ga", 0.1847, 0.9326, 0.771], ["Ga", 0.963, 0.1127, 0.7592], ["O", 0.1143, 0.103, 0.4688], ["O", 0.5206, 0.3733, 0.8239], ["O", 0.5496, 0.0332, 0.7088], ["O", 0.8629, 0.0974, 0.8891], ["O", 0.237, 0.2362, 0.6036], ["O", 0.7381, 0.8098, 0.4999], ["O", 0.7144, 0.8834, 0.702], ["O", 0.4186, 0.1112, 0.6127], ["Ga", 0.7934, 0.9445, 0.8911], ["O", 0.8727, 0.0154, 0.7271], ["O", 0.7604, 0.4747, 0.5423], ["Ga", 0.1991, 0.8489, 0.6746], ["O", 0.2926, 0.7191, 0.882], ["O", 0.1854, 0.0024, 0.5674], ["O", 0.985, 0.814, 0.7715], ["Ga", 0.7651, 0.5979, 0.5775], ["O", 0.024, 0.3532, 0.6369], ["Ga", 0.8802, 0.4057, 0.5115], ["Ga", 0.3818, 0.3068, 0.8057], ["Ga", 0.8174, 0.2869, 0.8202], ["Hf", 0.3835, 0.3565, 0.7099], ["Ga", 0.3966, 0.668, 0.6835], ["Ga", 0.6351, 0.2942, 0.7503], ["Ga", 0.0115, 0.678, 0.7423], ["Ga", 0.2533, 0.657, 0.5959], ["O", 0.275, 0.9009, 0.8195], ["O", 0.5006, 0.7932, 0.8279], ["O", 0.3438, 0.4661, 0.8613], ["O", 0.1041, 0.8287, 0.938], ["O", 0.5715, 0.5625, 0.9946], ["O", 0.312, 0.1964, 0.8335], ["Ga", 0.2363, 0.5849, 0.8523], ["O", 0.1852, 0.8257, 0.7292], ["Ga", 0.1742, 0.1827, 0.9174]]}, "structure_after_r2scan": {"lattice_angstrom": [[11.592, 0.0, 0.0], [0.0, 11.592, 0.0], [0.0, 0.0, 32.245]], "sites_fractional": [["Ge", 0.0221, 0.9851, 0.4558], ["Ge", 0.1863, 0.2305, 0.4655], ["Ge", 0.0032, 0.5471, 0.4409], ["Ge", 0.2094, 0.7344, 0.4545], ["Ge", 0.5085, 0.0216, 0.4444], ["Ge", 0.7284, 0.2391, 0.4517], ["Ge", 0.5315, 0.5002, 0.4533], ["Ge", 0.6177, 0.7472, 0.4688], ["Ge", 0.1115, 0.3826, 0.4087], ["Sn", 0.3493, 0.1497, 0.4111], ["Ge", 0.1228, 0.87, 0.4032], ["Sn", 0.3712, 0.6174, 0.4129], ["Ge", 0.6289, 0.3731, 0.4038], ["Sn", 0.8777, 0.1125, 0.412], ["Ge", 0.6105, 0.8678, 0.4053], ["Sn", 0.8424, 0.6773, 0.4087], ["Ge", 0.0005, 0.2501, 0.3619], ["Ge", 0.2484, 0.998, 0.3608], ["Ge", 0.9996, 0.7503, 0.3575], ["Ge", 0.2457, 0.4903, 0.3616], ["Ge", 0.4996, 0.2525, 0.3604], ["Ge", 0.7457, 0.9924, 0.3614], ["Ge", 0.4914, 0.7457, 0.3599], ["Ge", 0.7566, 0.5069, 0.3615], ["Ge", 0.125, 0.125, 0.316], ["Ge", 0.375, 0.375, 0.316], ["Ge", 0.125, 0.625, 0.316], ["Ge", 0.375, 0.875, 0.316], ["Ge", 0.625, 0.125, 0.316], ["Ge", 0.875, 0.375, 0.316], ["Ge", 0.625, 0.625, 0.316], ["Ge", 0.875, 0.875, 0.316], ["Ge", 0.0041, 0.9959, 0.2726], ["Ge", 0.2459, 0.2541, 0.2726], ["Ge", 0.0041, 0.4959, 0.2726], ["Ge", 0.2459, 0.7541, 0.2726], ["Ge", 0.5041, 0.9959, 0.2726], ["Ge", 0.7459, 0.2541, 0.2726], ["Ge", 0.5041, 0.4959, 0.2726], ["Ge", 0.7459, 0.7541, 0.2726], ["Ge", 0.125, 0.375, 0.2262], ["Sn", 0.375, 0.125, 0.2262], ["Ge", 0.125, 0.875, 0.2262], ["Sn", 0.375, 0.625, 0.2262], ["Ge", 0.625, 0.375, 0.2262], ["Sn", 0.875, 0.125, 0.2262], ["Ge", 0.625, 0.875, 0.2262], ["Sn", 0.875, 0.625, 0.2262], ["Ge", 0.0041, 0.2541, 0.1797], ["Ge", 0.2459, 0.9959, 0.1797], ["Ge", 0.0041, 0.7541, 0.1797], ["Ge", 0.2459, 0.4959, 0.1797], ["Ge", 0.5041, 0.2541, 0.1797], ["Ge", 0.7459, 0.9959, 0.1797], ["Ge", 0.5041, 0.7541, 0.1797], ["Ge", 0.7459, 0.4959, 0.1797], ["Ge", 0.125, 0.125, 0.1363], ["Ge", 0.375, 0.375, 0.1363], ["Ge", 0.125, 0.625, 0.1363], ["Ge", 0.375, 0.875, 0.1363], ["Ge", 0.625, 0.125, 0.1363], ["Ge", 0.875, 0.375, 0.1363], ["Ge", 0.625, 0.625, 0.1363], ["Ge", 0.875, 0.875, 0.1363], ["Ge", 0.0053, 0.9995, 0.0902], ["Ge", 0.2534, 0.2473, 0.0914], ["Ge", 0.0035, 0.4978, 0.0905], ["Ge", 0.2458, 0.7536, 0.0934], ["Ge", 0.5061, 0.0004, 0.0885], ["Ge", 0.745, 0.2502, 0.0935], ["Ge", 0.5073, 0.4917, 0.0924], ["Ge", 0.7456, 0.7517, 0.0914], ["Ge", 0.1347, 0.3768, 0.0467], ["Sn", 0.4014, 0.1509, 0.0388], ["Ge", 0.1308, 0.8747, 0.046], ["Sn", 0.3895, 0.6347, 0.0479], ["Ge", 0.6321, 0.3702, 0.0459], ["Sn", 0.8725, 0.1359, 0.0426], ["Ge", 0.6299, 0.8697, 0.041], ["Sn", 0.8833, 0.6377, 0.0417], ["Ge", 0.9979, 0.2807, 0.999], ["Ge", 0.2802, 0.9825, 0.0052], ["Ge", 0.0013, 0.7765, 0.9894], ["Ge", 0.2453, 0.5207, 0.0039], ["Ge", 0.5676, 0.268, 0.9791], ["Ge", 0.7806, 0.9733, 0.9954], ["Ge", 0.4768, 0.7738, 0.9923], ["Ge", 0.7197, 0.5242, 0.0025], ["Ga", 0.6658, 0.331, 0.5594], ["O", 0.0878, 0.0618, 0.8921], ["Ga", 0.574, 0.3546, 0.881], ["O", 0.1145, 0.565, 0.8125], ["Ga", 0.8851, 0.8034, 0.8239], ["O", 0.5638, 0.2029, 0.5545], ["O", 0.2667, 0.9703, 0.6558], ["O", 0.5374, 0.1924, 0.8771], ["Ga", 0.9794, 0.747, 0.6099], ["O", 0.7327, 0.0278, 0.5521], ["O", 0.2716, 0.3931, 0.772], ["O", 0.4917, 0.709, 0.9422], ["O", 0.122, 0.5717, 0.9024], ["O", 0.7529, 0.2839, 0.5045], ["O", 0.9085, 0.479, 0.7038], ["O", 0.3414, 0.6156, 0.8073], ["O", 0.9085, 0.4864, 0.8846], ["O", 0.1768, 0.3697, 0.6885], ["O", 0.7348, 0.3226, 0.8746], ["O", 0.8644, 0.5813, 0.7777], ["Ga", 0.5476, 0.5572, 0.9414], ["Ga", 0.5354, 0.8799, 0.7059], ["Ga", 0.2441, 0.3906, 0.632], ["O", 0.6766, 0.5745, 0.7084], ["Ga", 0.1805, 0.6964, 0.9326], ["O", 0.4924, 0.4628, 0.5055], ["O", 0.7209, 0.2523, 0.9669], ["Ga", 0.2623, 0.1341, 0.6521], ["O", 0.9348, 0.8991, 0.5849], ["O", 0.7259, 0.5378, 0.6345], ["O", 0.5755, 0.3539, 0.6117], ["O", 0.1068, 0.6311, 0.4727], ["O", 0.5627, 0.529, 0.8828], ["Ga", 0.3261, 0.0548, 0.8236], ["O", 0.0443, 0.8628, 0.6509], ["O", 0.6971, 0.2153, 0.7141], ["O", 0.1349, 0.3367, 0.9067], ["O", 0.0075, 0.1638, 0.5835], ["O", 0.9178, 0.6743, 0.8517], ["Ga", 0.5392, 0.7528, 0.6111], ["Ga", 0.3999, 0.8502, 0.5217], ["Ga", 0.0526, 0.2621, 0.6862], ["O", 0.3854, 0.9976, 0.8806], ["O", 0.7288, 0.3996, 0.7698], ["Hf", 0.7118, 0.0661, 0.6916], ["Ga", 0.1576, 0.1692, 0.5604], ["O", 0.2475, 0.8307, 0.5042], ["O", 0.0019, 0.9018, 0.5023], ["O", 0.9638, 0.2506, 0.7339], ["O", 0.8528, 0.0632, 0.6441], ["O", 0.4475, 0.2557, 0.7611], ["Ga", 0.4532, 0.7113, 0.7838], ["Hf", 0.0132, 0.0186, 0.6225], ["O", 0.6757, 0.8293, 0.6018], ["Ga", 0.29, 0.3831, 0.9142], ["Ga", 0.4116, 0.1037, 0.7427], ["Hf", 0.7826, 0.8515, 0.5573], ["Hf", 0.5691, 0.4783, 0.6596], ["O", 0.2208, 0.252, 0.5189], ["O", 0.2641, 0.7286, 0.6535], ["Ga", 0.4668, 0.5902, 0.537], ["O", 0.7262, 0.7755, 0.8827], ["O", 0.8644, 0.7299, 0.7092], ["Ga", 0.605, 0.0788, 0.5232], ["O", 0.4211, 0.8485, 0.5783], ["O", 0.4446, 0.7691, 0.7312], ["Ga", 0.4339, 0.1198, 0.914], ["O", 0.4726, 0.0466, 0.798], ["O", 0.3161, 0.2265, 0.9244], ["O", 0.9266, 0.3812, 0.8072], ["O", 0.9778, 0.4001, 0.552], ["O", 0.9541, 0.4004, 0.9673], ["O", 0.7216, 0.5409, 0.9448], ["O", 0.9169, 0.699, 0.9474], ["Ga", 0.3917, 0.9483, 0.6215], ["O", 0.9033, 0.9204, 0.861], ["Ga", 0.2146, 0.5442, 0.7649], ["O", 0.6229, 0.1194, 0.4677], ["O", 0.7407, 0.8149, 0.7944], ["O", 0.5181, 0.1304, 0.9613], ["Ga", 0.3507, 0.8485, 0.8652], ["Ga", 0.1188, 0.8778, 0.5398], ["O", 0.8894, 0.1579, 0.8165], ["O", 0.7888, 0.2629, 0.59], ["Ga", 0.5849, 0.1059, 0.8314], ["O", 0.9317, 0.9256, 0.977], ["O", 0.3333, 0.5535, 0.7231], ["Hf", 0.8215, 0.6384, 0.906], ["O", 0.6496, 0.5989, 0.4642], ["O", 0.5724, 0.6057, 0.7946], ["O", 0.035, 0.173, 0.9608], ["O", 0.9565, 0.6233, 0.6453], ["Ga", 0.955, 0.5302, 0.8292], ["O", 0.5815, 0.6321, 0.5744], ["O", 0.5281, 0.3736, 0.9375], ["O", 0.3416, 0.1971, 0.6954], ["O", 0.3693, 0.8791, 0.9781], ["Ga", 0.5206, 0.2023, 0.6116], ["O", 0.0965, 0.586, 0.7262], ["Ga", 0.0585, 0.9871, 0.9451], ["Ga", 0.7747, 0.2225, 0.9174], ["Ga", 0.9744, 0.0627, 0.8519], ["O", 0.3377, 0.6058, 0.5666], ["O", 0.4932, 0.6335, 0.6521], ["Ga", 0.4663, 0.5313, 0.8376], ["O", 0.0989, 0.1197, 0.6677], ["O", 0.3881, 0.4167, 0.654], ["O", 0.8547, 0.6929, 0.5725], ["O", 0.3167, 0.4818, 0.9565], ["O", 0.481, 0.7263, 0.5008], ["O", 0.7137, 0.959, 0.9471], ["Ga", 0.8163, 0.5988, 0.6785], ["Ga", 0.7016, 0.5605, 0.7642], ["O", 0.2066, 0.0372, 0.9593], ["O", 0.5345, 0.3955, 0.7125], ["O", 0.1161, 0.7489, 0.5776], ["O", 0.4857, 0.857, 0.653], ["Ga", 0.7609, 0.1114, 0.6001], ["O", 0.1631, 0.5238, 0.6258], ["Ga", 0.9436, 0.3092, 0.5943], ["O", 0.6683, 0.2075, 0.7999], ["O", 0.4867, 0.9789, 0.5021], ["Ga", 0.8886, 0.3956, 0.7508], ["O", 0.6572, 0.9811, 0.8554], ["O", 0.2716, 0.0594, 0.7632], ["O", 0.1539, 0.6361, 0.9843], ["Ga", 0.0487, 0.5072, 0.6702], ["O", 0.05, 0.0282, 0.7951], ["O", 0.6328, 0.1064, 0.6344], ["Ga", 0.6364, 0.8294, 0.8393], ["Ga", 0.0268, 0.4472, 0.9201], ["O", 0.9081, 0.4474, 0.4655], ["Ga", 0.8164, 0.8564, 0.7418], ["Ga", 0.1695, 0.9382, 0.7741], ["Ga", 0.9432, 0.1124, 0.7648], ["O", 0.113, 0.0968, 0.4766], ["O", 0.5016, 0.3786, 0.8265], ["O", 0.5291, 0.0371, 0.7123], ["O", 0.8508, 0.1041, 0.8968], ["O", 0.2237, 0.2467, 0.6094], ["O", 0.7113, 0.8077, 0.5053], ["O", 0.6909, 0.8882, 0.7064], ["O", 0.3978, 0.1057, 0.6147], ["Ga", 0.7736, 0.9548, 0.8956], ["O", 0.8493, 0.0175, 0.7336], ["O", 0.7361, 0.4685, 0.5456], ["Ga", 0.1804, 0.8493, 0.6789], ["O", 0.2759, 0.7215, 0.8858], ["O", 0.1576, 0.0065, 0.5738], ["O", 0.9626, 0.8121, 0.774], ["Ga", 0.7377, 0.5902, 0.581], ["O", 0.9929, 0.3551, 0.6452], ["Ga", 0.8631, 0.4076, 0.5154], ["Ga", 0.3598, 0.3125, 0.8112], ["Ga", 0.7957, 0.2877, 0.8225], ["Hf", 0.3575, 0.3646, 0.7157], ["Ga", 0.3756, 0.6697, 0.6887], ["Ga", 0.6113, 0.2927, 0.7531], ["Ga", 0.974, 0.6716, 0.7459], ["Ga", 0.229, 0.6538, 0.6009], ["O", 0.2543, 0.906, 0.8231], ["O", 0.4815, 0.7981, 0.8319], ["O", 0.3222, 0.4626, 0.8646], ["O", 0.0986, 0.827, 0.945], ["O", 0.5702, 0.5651, 0.9993], ["O", 0.2911, 0.2004, 0.8391], ["Ga", 0.2199, 0.5873, 0.8559], ["O", 0.1787, 0.8306, 0.7339], ["Ga", 0.1614, 0.1802, 0.9239]]}, "definitions": "The barrier for holes is the channel's valence edge less the insulator's, and that for electrons is the insulator's conduction edge less the channel's. By our own rule, the glass's valence edge passes over one filled level for every 20 anions, which in oxides usually puts it 0.2 to 0.7 eV under the highest, and with nitrogen can put it further. Its conduction edge passes over up to as many empty levels that are spread over fewer than ten atoms.", "notes_on_the_results": {"caveats": ["The channel has next to no gap in this calculation, and any that the real one has would lower the barrier for electrons."]}, "run_times": ["r²SCAN and HSE06 on the channel's crystal in our DFT code (8 atoms): 55 s on 16 vCPUs (Intel Xeon).", "melt, quench and vibrations of the glass with PET-MAD, 6 runs (120 atoms): 2,593 to 2,874 s each on 4 vCPUs (AMD EPYC).", "r²SCAN relaxation of the glass in our DFT code, 6 runs (120 atoms): 208 to 909 s each on 16 vCPUs (AMD EPYC, Intel Xeon).", "levels of the glass in our DFT code, once with HSE06 and twice with dielectric-dependent PBE0, 6 runs (120 atoms): 415 to 1,217 s each on 16 vCPUs (AMD EPYC, Intel Xeon).", "melt and quench of the insulator on the channel with PET-MAD, 10 runs (257 atoms): 720 to 2,070 s each on 16 vCPUs (AMD EPYC, Intel Xeon).", "r²SCAN relaxation of the stack in our DFT code, 10 runs (257 atoms): 458 to 1,048 s each on 16 vCPUs (AMD EPYC, Intel Xeon)."]}